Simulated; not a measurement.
{"molecule": "AlMe(nBu)", "what": "The cross section and rate for the ionisation of butyl(methyl)aluminium by electrons, with its polarisability, in the gas", "formula": "C5H12Al", "ligands": {"Me": "methyl", "nBu": "butyl"}, "about": "Each species is calculated as one molecule in vacuum, in its lowest form found. Molecules are chosen to fill series, and some have never been made.", "series": ["The ions of MMe(nBu), in the gas", "The ions of Al(nBu)X, in the gas", "The ions of AlMeX, in the gas"], "method": {"structure": "The lowest form found of the neutral, a doublet, from starts that the learned potential OrbMol-v2 proposed. It was relaxed in ωB97X-D3(BJ), in PySCF.", "cross_section": "The binary-encounter-Bethe (BEB) model of Kim and Rudd (Phys. Rev. A 50, 3954), a formula with no fitted constant, on the binding and kinetic energies of Hartree–Fock orbitals from PySCF 2.15.1. Those are in def2-TZVP. The level with the largest share (97%) of the orbital that ωB97X-D3(BJ)'s ion lacks is moved to ωB97M-V's vertical ionisation energy, as is any that lies above that, and the others keep Hartree–Fock's energies, which are often too deep. The rates depend strongly on those levels, so they're rougher than the peak. It's the total over all the ions that a collision gives, but leaves out excitation followed by autoionisation. Orbitals of like energies are listed together. Atoms beyond Ne have that basis uncontracted, and SBKJC core potentials, after Huo and Kim (Chem. Phys. Lett. 319, 576). Ionisation from those cores is left out.", "on_G₀W₀'s_levels": "The same sum, on ωB97X-D3(BJ)'s orbitals in that basis, with their binding energies from PySCF's G₀W₀ (density-fitted, by analytic continuation), and with no level moved. Each estimates a band of the photoelectron spectrum, without spin–orbit coupling, though beyond about 20 eV a real band often breaks up into satellites. Levels that DFT puts deeper than 40 eV only keep DFT's energies, and are marked so. A level's make-up is Löwdin's, in the free atoms' orbitals. Each spin has levels of its own, which only roughly stand for the ion's multiplets.", "dipole_and_polarisability": "ωB97M-V without its VV10 term, in PySCF, with all electrons in x2c-TZVPPall and diffuse functions. The polarisability is the electronic part alone, from the dipole in small static fields."}, "checks_against_measurements": ["On 13 measured peak cross sections of main-group molecules (etchants, CO2 and halides of Si, Ga, Ge and Sn), BEB on Hartree–Fock's levels is off by a mean of 1.54 Å² (20.6%), and it misses the limits that were set beforehand (20% in values, 50% in their differences, and 85% of those with the right sign). Its mean signed error is -9.8%, and its largest is 3.71 Å². Its differences between related molecules are 38% off, and 10 of the 11 that are clearly not zero have the right sign. On those 13, BEB on G₀W₀'s levels is off by 22.7%, and misses the limits too. On 7 more (alcohols, oxides of nitrogen and C2H2), which are too few to judge, the two are off by 12.5% and 20.6%, or 16.1% and 19.5% with a rough value for SiMe4.", "The rates, and the cross sections away from the peak, aren't checked.", "On 240 measured photoelectron bands up to 20 eV, of 50 small closed-shell molecules with no metal (matched in order), G₀W₀ is off by a mean of 0.24 eV (1.6%) and at most 1.0 eV, which passes the limit of 3% that was set beforehand. On 58 measured first bands of closed shells, many with heavy atoms, G₀W₀ is off by a mean of 0.15 eV (1.3%) and at most 0.5 eV, which passes the limit of 3% that was set beforehand. Radicals' aren't checked.", "On 16 measured polarisabilities (of hydrides, halides, three metallocenes and OsO4), ωB97M-V is off by a mean of 0.31 Å³ (3.6%), which passes the limit of 6% that was set beforehand, as do its trends. It had no case like this one, so this counts as unchecked."], "vertical_ionisation_energy_eV": {"ωB97M-V": 6.51, "PBE0-D3(BJ)": 6.69, "r²SCAN-D4": 6.72, "B2GP-PLYP-D3(BJ)": 6.62, "CCSD(T)": 6.66}, "Hartree–Fock_orbitals_[binding_eV,kinetic_eV,electrons]": [[7.4, 14.8, 1, "moved to the ionisation energy"], [9.9, 27.6, 1], [10.4, 28.4, 1], [12.1, 24.3, 1], [12.5, 31.3, 4], [12.8, 26.8, 1], [13.7, 29.4, 2], [14.1, 27.4, 2], [14.4, 25.0, 4], [14.8, 26.6, 2], [15.7, 26.1, 2], [17.0, 23.9, 4], [21.0, 32.6, 2], [23.6, 33.9, 2], [24.7, 31.6, 2], [26.4, 35.2, 2], [29.2, 34.1, 2], [305.1, 435.9, 10]], "BEB_cross_section_Å²": {"8 eV": 0.439, "10 eV": 0.975, "12 eV": 1.63, "15 eV": 3.29, "20 eV": 7.21, "30 eV": 12.6, "50 eV": 16.7, "70 eV": 17.3, "100 eV": 16.5, "200 eV": 12.8, "500 eV": 7.31, "1000 eV": 4.39}, "its_peak": {"eV": 68, "Å²": 17.3}, "BEB_rate_coefficient_for_Maxwellian_electrons_m³_per_s": {"kT = 2 eV": {"value": 1.2e-15, "with_the_methods'_highest_and_lowest_ionisation_energies": [1.1e-15, 1.2e-15]}, "kT = 3 eV": {"value": 6.1e-15, "with_the_methods'_highest_and_lowest_ionisation_energies": [5.6e-15, 6.1e-15]}, "kT = 5 eV": {"value": 3e-14, "with_the_methods'_highest_and_lowest_ionisation_energies": [2.8e-14, 3e-14]}, "kT = 10 eV": {"value": 1.3e-13, "with_the_methods'_highest_and_lowest_ionisation_energies": [1.3e-13, 1.3e-13]}}, "on_G₀W₀'s_levels": {"G₀W₀_levels_[binding_eV,kinetic_eV,electrons,make-up]": [[7.0, 15.9, 1, "51% Al 3p, 24% Al 3s"], [9.4, 28.5, 1, "72% C 2p"], [9.8, 29.0, 1, "72% C 2p"], [11.6, 26.5, 1, "63% C 2p, 20% H 1s"], [11.8, 31.6, 4, "62% C 2p, 34% H 1s"], [12.0, 28.1, 1, "66% C 2p"], [12.8, 29.5, 2, "70% C 2p, 22% H 1s"], [13.2, 27.9, 2, "60% C 2p, 34% H 1s"], [13.7, 26.0, 6, "61% C 2p, 34% H 1s"], [14.6, 26.6, 2, "68% C 2p, 28% H 1s"], [15.7, 24.4, 3, "68% C 2p, 25% H 1s"], [16.0, 24.0, 1, "66% C 2p, 28% H 1s"], [18.9, 33.3, 2, "35% H 1s, 31% C 2p"], [20.9, 34.8, 2, "42% C 2s, 30% H 1s"], [21.7, 32.3, 2, "51% C 2s, 38% H 1s"], [23.1, 36.2, 2, "55% C 2s, 27% H 1s"], [25.3, 34.8, 2, "64% C 2s, 24% H 1s"], [279.2, 435.5, 10, "99% C 1s", "DFT's"]], "BEB_cross_section_Å²": {"8 eV": 0.233, "10 eV": 0.753, "12 eV": 1.49, "15 eV": 3.74, "20 eV": 8.2, "30 eV": 14.2, "50 eV": 18.5, "70 eV": 19.1, "100 eV": 18.1, "200 eV": 13.9, "500 eV": 7.9, "1000 eV": 4.73}, "its_peak": {"eV": 66, "Å²": 19.1}, "BEB_rate_coefficient_for_Maxwellian_electrons_m³_per_s": {"kT = 2 eV": 1e-15, "kT = 3 eV": 6e-15, "kT = 5 eV": 3.2e-14, "kT = 10 eV": 1.5e-13}, "agreement": "Its first level, at 7.01 eV, is 8% above ωB97M-V's vertical ionisation energy. Its peak is 10% above that on Hartree–Fock's levels, and its rate at kT = 3 eV is 2% below theirs."}, "in_ωB97M-V": {"dipole_moment_D": 0.98, "mean_polarisability_Å³": 15.8}, "atoms_in_ωB97X-D3(BJ)_Å": "Al 0.000 0.000 0.000; C 1.631 0.118 -1.106; H 1.601 -0.579 -1.960; H 2.541 -0.097 -0.519; H 1.737 1.132 -1.529; C 0.630 -2.867 0.728; C 0.845 -2.531 2.204; C 1.241 -1.072 2.462; C 0.197 -0.054 1.969; H -0.278 -2.380 0.315; H 1.496 -2.572 0.114; H 0.465 -3.945 0.574; H 1.630 -3.192 2.608; H -0.075 -2.766 2.769; H 2.213 -0.879 1.972; H 1.421 -0.948 3.545; H 0.507 0.966 2.270; H -0.771 -0.231 2.470", "run_times": ["ωB97X-D3(BJ) relaxations of a neutral species, with its vibrations, and its single points in four functionals and with spin–orbit coupling, and its ions at that structure, its Hartree–Fock orbitals and its dipole in small fields, in PySCF (18 atoms): 673 s on 8 vCPUs (AMD EPYC).", "ωB97X-D3(BJ) single points of a neutral and its cation, with the neutral's Hartree–Fock orbitals and G0W0 levels, in PySCF (18 atoms): 108 s on 4 vCPUs (Intel Xeon)."]}